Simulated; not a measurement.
{"formula": "BiClF2", "space_group": "Cmcm", "property": "orbital make-up of the electronic states", "method": {"name": "r²SCAN+rVV10, with Löwdin's projections of the states", "program": "our DFT code", "known_error": "In our tests on 61 crystals, our DFT code and VASP agreed within 0.05 eV on a centre and 1 point on a share nine times in ten, but another choice of orbitals often changes a share by 10 to 60% of itself, and typically moves a centre by 0.1 eV, or by 0.3 for an early metal's d and 0.7 for a metal's p."}, "notes": ["Our DFT code projects the states on free atoms' orbitals, made orthogonal by Löwdin's method, and our own script averages over energy, so counts and shares are approximate.", "A shell's centre is the mean energy of the middle 80% of its filled states, over all its element's atoms, and its marks are the means around their 10% and 90% points. Its count includes its share of the bonds, so a formally empty shell has one too.", "What a shell has below the lowest energy that is counted, as in the 2s bands of N, O and F, is left out, so its count can be short.", "Energies are from the valence-band top, and states are counted down to −12 eV, or −17 for Bi 6s. A shell may have gaps between its marks, so its centre is a mean and needn't be a level. Weight in a distant band can pull a mark far out, and the centre too.", "The shares of the highest filled and the lowest empty state are means over any states that are degenerate with them. Those within 0.3 eV can differ, since a flatter band nearby can outweigh that state.", "The rest of the states lies in shells that aren't named, such as most elements' outer s, or in no orbital, as between the atoms.", "These states are calculated without spin–orbit coupling, which would split Bi 6p.", "The remaining notes are on the crystal's structure and ground state.", "Without spin–orbit coupling, the gap in r²SCAN+rVV10 of a compound of Pb, Bi or Po can be far wider than the real one, as it is in PbTe and Bi₂Te₃.", "With spin–orbit coupling a gap in r²SCAN+rVV10 is usually too narrow, so it needn't be nearer the real one than the gap without."], "caution": "The crystal's structure or ground state is in some doubt; see the notes after the results.", "structure": {"cell": {"a": 3.867, "b": 9.882, "c": 7.103}, "sites": [["Bi", "4c", 0, 0.2577, 0.25], ["Cl", "4c", 0, 0.5469, 0.25], ["F", "8f", 0, 0.1762, 0.5661]], "relaxed_in": "r²SCAN+rVV10", "starting_structure": "a calculated one, made by putting other elements into a structure from the Materials Project or the Crystallography Open Database and relaxing it with the learned potential PET-OMat"}, "values": {"filled_shells": {"Bi 6s": {"electrons_per_atom": 1.9, "centre_eV": -7.89, "lower_mark_eV": -9.9, "upper_mark_eV": -0.8}, "Bi 6p": {"electrons_per_atom": 1.1, "centre_eV": -3.83, "lower_mark_eV": -4.9, "upper_mark_eV": -1.5}, "Cl 3p": {"electrons_per_atom": 5.4, "centre_eV": -1.18, "lower_mark_eV": -3.4, "upper_mark_eV": -0.2}, "F 2p": {"electrons_per_atom": 5.6, "centre_eV": -3.05, "lower_mark_eV": -4.9, "upper_mark_eV": -1.5}}, "shares_within_0.3_eV_of_the_valence_band_top_percent": {"Cl 3p": 82, "F 2p": 10, "Bi 6s": 7, "Bi 6p": 1, "the rest": 1}, "shares_within_0.3_eV_of_the_conduction_band_bottom_percent": {"Bi 6p": 71, "F 2p": 6, "Cl 3p": 4, "the rest": 19}, "shares_of_the_highest_filled_state_percent": {"Cl 3p": 70, "F 2p": 15, "Bi 6s": 14}, "shares_of_the_lowest_empty_state_percent": {"Bi 6p": 71, "F 2p": 7, "the rest": 21}}, "ground_state": {"method": "r²SCAN+rVV10", "program": "our DFT code", "energy_above_hull_meV_per_atom": 14, "magnetic_order": "none"}, "notes_on_the_results": {"notes": ["The remaining notes are on the crystal's structure and ground state.", "The crystal's strongest bonds, judged by their lengths, formed layers before its relaxation, and now form a three-dimensional network."]}, "run_times": {"this_property": ["Our DFT code, r²SCAN+rVV10 single point with density of states (8 atoms, 196 k-points, 1,800-point k-mesh for the density of states): 18 s on 16 vCPUs (Intel Xeon)."]}}